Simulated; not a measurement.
{"formula": "Cd3ZnO4", "space_group": "Cmmm", "property": "Seebeck coefficient against doping and temperature", "of": {"carriers": "electrons"}, "method": {"name": "Boltzmann equation at a constant relaxation time, on r²SCAN's bands with spin–orbit coupling", "program": "The DFT code and BoltzTraP2 26.3.1", "known_error": "In our tests on six undoped semimetals at 300 K, it had the wrong sign in four, and missed the measured coefficients by 9 to 177 μV/K. In later tests with the DFT code on ScAs and WSi₂, whose bands overlap by over 1 eV, it had the right signs, and missed their small coefficients by up to 7 μV/K. In our tests on 18 doped crystals with gaps under 1 eV in r²SCAN, it missed 76 measured coefficients by 24 μV/K in the median, and nine in ten by under 100."}, "notes": ["BoltzTraP2 interpolated the bands from 485 k-points that symmetry leaves distinct, and misses further points near the edges by about 1 meV.", "The undoped values hang on the gap, and the coefficient above all on the assumption that electrons and holes have the same relaxation time.", "Each mass is that of one parabolic band with as many electrons and the same conductivity or Seebeck coefficient. Those are of the electrons alone, and count the undoped crystal's own among them.", "The values without an axis are for grains of all orientations side by side.", "While one sign of carrier conducts, the coefficient depends on how the relaxation time changes with energy, and not on its length. The second set of values has scattering in proportion to the density of states, which in doped crystals missed measurements by more, nearly always falling short, and sometimes had the wrong sign.", "Doping only moves the Fermi level in the static crystal's bands, which is crude at 10²¹ per cm³. Phonon drag and polarons are left out, and whether the crystal can be so doped or so heated isn't calculated.", "The remaining notes are on the crystal's structure and ground state.", "The gap of an oxide of Zn, Cd, In or tetravalent Sn in r²SCAN is often half the real one."], "caution": "Some of these results are doubtful; see the notes after them.", "values": {"net_doping_per_cm3": [1e+18, 1e+19, 1e+20, 1e+21], "seebeck_coefficient_microvolt_per_K": {"300 K": [-140, -103, -27, null], "600 K": [-54, -91, -53, null], "900 K": [-36, -54, -75, null]}, "seebeck_coefficient_with_scattering_by_density_of_states_microvolt_per_K": {"300 K": [-170, -71, -12, null], "600 K": [-119, -100, -25, null], "900 K": [-98, -91, -39, null]}, "seebeck_coefficient_by_axis_microvolt_per_K": {"a": {"300 K": [-172, -103, -27, null], "600 K": [-83, -106, -53, null], "900 K": [-55, -69, -75, null]}, "b": {"300 K": [-84, -102, -27, null], "600 K": [-7, -65, -53, null], "900 K": [-4, -27, -74, null]}, "c": {"300 K": [-170, -104, -27, null], "600 K": [-80, -104, -53, null], "900 K": [-52, -67, -75, null]}}, "conductivity_over_relaxation_time_1e18_per_ohm_m_s": {"300 K": [0.34, 1.5, 13, null], "600 K": [2.0, 2.5, 12, null], "900 K": [4.7, 5.0, 12, null]}, "conductivity_over_relaxation_time_by_axis_1e18_per_ohm_m_s": {"a": {"300 K": [0.33, 1.5, 13, null], "600 K": [1.9, 2.4, 12, null], "900 K": [4.5, 4.9, 12, null]}, "b": {"300 K": [0.37, 1.5, 13, null], "600 K": [2.2, 2.6, 12, null], "900 K": [5.1, 5.3, 12, null]}, "c": {"300 K": [0.32, 1.5, 13, null], "600 K": [1.9, 2.4, 12, null], "900 K": [4.5, 4.9, 12, null]}}, "undoped_seebeck_coefficient_microvolt_per_K": {"300 K": -100, "600 K": -49, "900 K": -34}, "undoped_seebeck_coefficient_with_scattering_by_density_of_states_microvolt_per_K": {"300 K": -192, "600 K": -122, "900 K": -98}, "undoped_seebeck_coefficient_by_axis_microvolt_per_K": {"a": {"300 K": -156, "600 K": -80, "900 K": -54}, "b": {"300 K": -12, "600 K": 1, "900 K": -1}, "c": {"300 K": -153, "600 K": -76, "900 K": -50}}, "undoped_conductivity_over_relaxation_time_1e18_per_ohm_m_s": {"300 K": 0.27, "600 K": 1.9, "900 K": 4.7}, "undoped_conductivity_over_relaxation_time_by_axis_1e18_per_ohm_m_s": {"a": {"300 K": 0.25, "600 K": 1.8, "900 K": 4.5}, "b": {"300 K": 0.31, "600 K": 2.1, "900 K": 5.1}, "c": {"300 K": 0.25, "600 K": 1.8, "900 K": 4.5}}, "undoped_carriers_of_each_sign_per_cm3": {"300 K": 1.4e+18, "600 K": 1.1e+19, "900 K": 2.9e+19}, "fermi_level_above_the_conduction_band_bottom_eV": {"300 K": [0.01, 0.09, 0.4, null], "600 K": [0.07, 0.1, 0.39, null], "900 K": [0.15, 0.17, 0.38, null]}, "conductivity_mass_in_electron_masses": {"300 K": [0.18, 0.19, 0.22, null], "600 K": [0.19, 0.19, 0.23, null], "900 K": [0.21, 0.21, 0.23, null]}, "seebeck_mass_in_electron_masses": {"300 K": [0.17, 0.18, 0.19, null], "600 K": [0.18, 0.18, 0.19, null], "900 K": [0.18, 0.18, 0.19, null]}, "highest_power_factor_over_relaxation_time_1e10_W_per_m_K2_s": {"300 K": 1.6, "600 K": 4.1, "900 K": 6.9}, "doping_at_that_power_factor_per_cm3": {"300 K": 9e+18, "600 K": 4e+19, "900 K": 1e+20}, "seebeck_coefficient_at_that_power_factor_microvolt_per_K": {"300 K": -111, "600 K": -84, "900 K": -75}, "with_a_coefficient_of_at_least_100_microvolt_per_K": {"highest_power_factor_over_relaxation_time_1e10_W_per_m_K2_s": {"600 K": 3.5}, "doping_at_that_power_factor_per_cm3": {"600 K": 2e+19}, "seebeck_coefficient_at_that_power_factor_microvolt_per_K": {"600 K": -100}}, "gap_of_these_bands_eV": 0.1}, "structure": {"cell": {"a": 6.528, "b": 9.164, "c": 3.277}, "sites": [["Cd", "2a", 0, 0, 0], ["Cd", "4f", 0.25, 0.25, 0.5], ["Zn", "2b", 0.5, 0, 0], ["O", "4h", 0.2558, 0, 0.5], ["O", "4i", 0, 0.272, 0]], "relaxed_in": "r²SCAN", "starting_structure": "a calculated one from the Alexandria database"}, "ground_state": {"method": "r²SCAN", "program": "dft", "energy_above_hull_meV_per_atom": 71, "magnetic_order": "none"}, "notes_on_the_results": {"notes": ["The undoped crystal's own electrons and holes change the coefficient by 10 μV/K or more up to 10¹⁸ per cm³ at 300 K, up to 10¹⁹ at 600 K and up to 10¹⁹ at 900 K, and the second set's often at heavier doping and lower temperature too. Those values hang on the gap, and on giving electrons and holes the same relaxation time. r²SCAN usually makes a gap too narrow. HSE06 gives these bands a gap of 0.92 eV.", "The bands have a gap of 0.10 eV, against a gap of 0.10 eV without spin–orbit coupling. A narrow gap or an overlap can change much with the method, and these results with it.", "Within 0.3 eV of their bottom, the conduction bands have minima at Γ (one valley).", "A null Seebeck coefficient at one doping is where the Fermi level would lie over 0.5 eV beyond the gap, which wasn't calculated.", "The highest power factor is sought among the dopings of 10¹⁷ to 10²¹ per cm³ that give the coefficient the carriers' own sign, and leave the Fermi level within 0.5 eV of the gap. At 600 and 900 K its coefficient is under 100 μV/K in size, so the carriers' own conduction of heat would leave a poor thermoelectric.", "The remaining notes are on the crystal's structure and ground state.", "Another structure of this formula, one from Alexandria in space group Pmn2_1, lies 9 meV per atom below the crystal."]}, "run_times": {"this_property": ["r²SCAN+SOC single point with band energies, 4 runs (8 atoms, 225 k-points): from 11 s (bands at 183 k-points) to 19 s (bands at 260 k-points) on 16 vCPUs, summing to 58 s.", "BoltzTraP2, band interpolation and Boltzmann transport (8 atoms, 6 bands, 485 irreducible k-points): 22 s on 4 vCPUs (AMD EPYC).", "BoltzTraP2, band interpolation and search for valleys (8 atoms, 6 bands, 485 irreducible k-points): 19 s on 4 vCPUs (AMD EPYC).", "Together these used 18 vCPU-minutes."]}}